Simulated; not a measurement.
{"fragment": "C", "formula": "C", "face": "D0₂₃-ZrAl₃(110)", "about": "Part of a network of reactions for the thermal atomic layer deposition of ZrAl3 on itself. The slab was cut from the crystal at rev-vdW-DF2's lattice (a = 4.007, c = 17.296 Å), and is 8.6 Å thick, with its lowest 57% of atoms held and Al outermost. In rev-vdW-DF2 it had the lowest surface energy of 26 endings of 5 low-index faces that aren't polar, each in its smallest cell, at chemical potentials midway between those of the film's equilibria with its two neighbouring solids. In rev-vdW-DF2's tests of this slab with Cl, CO and an adatom, a finer k-mesh than the energies' moved an energy of adsorption by up to 0.03 eV (1.9%), a wider cell (where the site was the same) by 0.01 eV (0.7%), and more held layers by 0.05 eV (3.6%), where the percentages are of those energies' mean size. The film is taken to be this form of the crystal, though it may grow in another, or be amorphous.", "method": "Plane-wave PAW DFT. rev-vdW-DF2 made the structures and vibrations, from starts that learned potentials proposed, and r²SCAN+rVV10, optB88-vdW and RPBE are single points on those structures. optB88-vdW is close kin to rev-vdW-DF2, so their agreement shows little, and RPBE has no dispersion, so it binds large fragments too weakly. A star marks what is adsorbed. Each fragment is alone in its cell on a clean face, where a film that grows is crowded and rough. Energies are electronic, with no zero-point energy unless they say so. The slab is Al66Zr18, with its lowest 48 atoms held, in a cell of 1.47 nm² by 22.5 Å, with a dipole correction. Its k-mesh is 2×2 shifted for structures and 3×3 shifted for energies, which are extrapolated from a Gaussian smearing of 0.2 eV. Each energy had a search for lower electronic states. rev-vdW-DF2's also tested for a magnet, and the other methods have spin only where it found one. Free molecules and solids were relaxed in rev-vdW-DF2 too, in cells and meshes of their own, and each method has one cutoff for them and the slab. Atoms count as bonded within 1.22 times the sum of their covalent radii plus 0.1 Å, and hollows of different stacking aren't told apart. Wavenumbers are with the slab held still, so by the reduced mass the stretch of a bond to one of its atoms is too low, by up to about half where that atom is much the lighter.", "search": "The learned potential PET-MAD relaxed 32 starts, which were made by docking it at random sites. Another learned potential relaxed 48 more starts. DFT relaxed 2 of the proposed structures.", "known_errors": ["Against 9 binding energies of H, O and small molecules on Ru, Rh and Ir, derived from measurements, the mean absolute error was 0.33 eV (29% of the mean size) in rev-vdW-DF2, 0.49 (43%) in r²SCAN+rVV10, 0.33 (29%) in optB88-vdW and 0.29 (25%) in RPBE. In rev-vdW-DF2, all of them were too strong. RPBE's error is mostly that of NH₃ and two alkanes, which it binds too weakly or not at all. In rev-vdW-DF2, 7 differences between them of over 0.2 eV (0.61 on average) were 25% off, and 100% had the right sign. So rev-vdW-DF2 missed our pass mark (0.2 eV and 25%, with differences under 50% off and 85% right in sign). Trends between faces are barely tested. No measured case had a halogen, a precursor or a large ligand, or was on Mo or a compound.", "A random 75 early fragments were searched again, about three times as hard and from another seed. In rev-vdW-DF2 that found a state over 0.1 eV lower (3% of a mean formation energy) in 6 of them, by at most 0.8 eV. The larger ones among them had had about 50 to 65 starts on PET-MAD, where later ones have 112."], "formation_energy_eV": {"reaction": "CH4(g) → C* + 2 H2(g)", "rev-vdW-DF2": 1.99, "r²SCAN+rVV10": 2.18, "optB88-vdW": 1.88, "RPBE": 2.37, "range": "0.49 eV, 23% of their mean size (0.30 eV without RPBE)", "signs": "agree"}, "in_rev-vdW-DF2": {"bonded": "C to 2 Al and 2 Zr", "bonds_to_the_slab_Å": {"C1–Al(s)": [1.87, 1.87], "C1–Zr(s)": [2.33, 2.33]}, "bader_charge_e": -2.33, "work_function_eV": {"clean": 4.21, "with_it": 4.25}, "d_band_centre_of_the_bonded_atoms_when_clean_eV": 1.24, "largest_move_of_a_slab_atom_Å": 0.47, "wavenumbers_cm-1": "310 313 857", "poses_and_their_eV_above_it_on_the_structures_mesh": [["C to 2 Al and 2 Zr", 0.0], ["C to 3 Al and 1 Zr", 0.26]], "structure_Å": "C1 0.00 0.00 0.08; Zr(s) 1.34 -1.32 -1.29; Zr(s) -1.34 1.32 -1.29; Al(s) 1.31 1.33 0.16; Al(s) -1.31 -1.33 0.16"}, "run_times": ["a search for a fragment's poses with the learned potential PET-MAD (85 atoms): 71 s on 16 vCPUs (Intel Xeon).", "relaxations with a learned potential, and not DFT (85 atoms): 6 s on one shared H100.", "rev-vdW-DF2 relaxation of a slab, 3 runs (84 to 85 atoms): 34 to 92 s each on 16 vCPUs (AMD EPYC, Intel Xeon).", "rev-vdW-DF2 single point on a slab, with a search for lower electronic states, 3 runs (84 to 85 atoms): 20 to 526 s each on 16 vCPUs (AMD EPYC, Intel Xeon).", "r²SCAN+rVV10 single point on a slab, with a search for lower electronic states, 2 runs (84 to 85 atoms): 74 to 82 s each on 16 vCPUs (AMD EPYC).", "optB88-vdW single point on a slab, with a search for lower electronic states, 2 runs (84 to 85 atoms): 81 to 95 s each on 16 vCPUs (Intel Xeon).", "RPBE single point on a slab, with a search for lower electronic states, 2 runs (84 to 85 atoms): 21 to 25 s each on 16 vCPUs (AMD EPYC).", "rev-vdW-DF2 force constants of an adsorbate by finite differences in the DFT code (85 atoms): 62 s on 16 vCPUs (AMD EPYC)."]}